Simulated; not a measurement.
{"formula": "CrPHS", "space_group": "R3m", "property": "electric field gradients and quadrupole couplings", "method": {"name": "r²SCAN+rVV10", "program": "dft", "known_error": "In our tests on 74 crystals, 83 quadrupole couplings of various elements lay typically 10% from the measured ones, and within 25% four times in five, though small ones can be far off."}, "notes": ["The gradients are for atoms at rest. Vzz is the tensor's principal value of largest size. A coupling is the size of eQVzz/h, for the isotope's tabulated quadrupole moment Q (Stone, IAEA, INDC(NDS)-0833, 2021).", "Our tests had no ²H."], "caution": "The crystal's structure or ground state is in some doubt; see the notes after the results.", "values": {"sites": {"Cr": {"Vzz_1e21_V_per_m2": -5.27, "asymmetry": 0.0, "isotope": "53Cr", "quadrupole_coupling_size_MHz": 19.1, "highest_NQR_line_MHz": 9.55}, "P": {"Vzz_1e21_V_per_m2": -0.33, "asymmetry": 0.0}, "H": {"Vzz_1e21_V_per_m2": 1.61, "asymmetry": 0.0, "isotope": "2H", "quadrupole_coupling_size_MHz": 0.111, "highest_NQR_line_MHz": 0.084}, "S": {"Vzz_1e21_V_per_m2": -4.16, "asymmetry": 0.0, "Vzz_axis": "along c", "isotope": "33S", "quadrupole_coupling_size_MHz": 6.98, "highest_NQR_line_MHz": 3.49}}}, "structure": {"cell": {"a": 3.109, "c": 19.382}, "sites": [["Cr", "3a", 0, 0, 0], ["P", "3a", 0, 0, 0.4042], ["H", "3a", 0, 0, 0.4774], ["S", "3a", 0, 0, 0.26]], "relaxed_in": "r²SCAN+rVV10", "starting_structure": "a calculated one from the Alexandria database"}, "ground_state": {"method": "r²SCAN+rVV10", "program": "dft", "energy_above_hull_meV_per_atom": 207, "magnetic_order": "none"}, "notes_on_the_results": {"notes": ["By Löwdin's projections, S's p orbital along the axis of Vzz holds 1.56 electrons, and the two across it 1.42 each on average. These counts move charge from anions to cations, so they compare only between sites with like neighbours, and to about 0.03 electron. In our tests an imbalance of under 0.2 electron followed the gradient poorly.", "The remaining notes are on the crystal's structure and ground state.", "The crystal's relaxation began in space group Cm with 4 atoms in the primitive cell, and ended within 0.03 Å of the higher symmetry of space group R3m.", "At its size, the gap in r²SCAN+rVV10 is typically 20 to 40% too narrow, by our tests, and can be under half the real one."]}, "run_times": {"this_property": ["r²SCAN+rVV10 single point with electric field gradients (4 atoms, 720 k-points): 18 s on 4 vCPUs (Intel Xeon).", "r²SCAN+rVV10 single point (4 atoms, 720 k-points): 20 s on 4 vCPUs (Intel Xeon).", "Together these used 2.5 vCPU-minutes."]}}